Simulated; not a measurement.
{"formula": "Ba2SnAsP", "space_group": "P2_1/m", "property": "spin–orbit splittings at the band edges", "method": {"name": "r²SCAN with spin–orbit coupling", "program": "dft", "known_error": "In our tests on 11 semiconductors with no atom heavier than tellurium, r²SCAN's split-off energies were typically 5% under the measured ones (in Carrier and Wei, arXiv:cond-mat/0403409), while its gaps are usually too narrow, and its spin splittings have had only one test against measurement (Sakano et al., arXiv:1205.3005)."}, "notes": ["The bands, and so the gap, were made self-consistent with spin–orbit coupling, with no atom moved.", "The crystal has an inversion, which with time reversal keeps every level twofold, so no band's spins are split.", "Coordinates of k are in the reciprocal axes of the conventional cell."], "caution": "The crystal's structure or ground state is in some doubt; see the notes after the results.", "values": {"r²SCAN_gap_without_the_coupling_eV": 0.2, "r²SCAN_gap_with_the_coupling_eV": 0.19, "valence_top_at": "near k = (0, 0.08, 0.5)", "conduction_bottom_at": "zone-boundary point k = (0.5, 0, 0.5)", "valence_spin_splitting_meV": 0, "valence_spin_splitting_coefficient_α_eV_Å": 0, "conduction_spin_splitting_meV": 0, "conduction_spin_splitting_coefficient_α_eV_Å": 0}, "structure": {"cell": {"a": 8.172, "b": 4.333, "c": 9.141, "beta": 89.96}, "sites": [["Ba", "2e", 0.2142, 0.25, 0.4702], ["Ba", "2e", 0.2402, 0.25, 0.9947], ["Sn", "2e", 0.5792, 0.25, 0.3086], ["As", "2e", 0.8973, 0.25, 0.2513], ["P", "2e", 0.5718, 0.25, 0.8017]], "relaxed_in": "r²SCAN+rVV10", "starting_structure": "a calculated one from the Alexandria database"}, "ground_state": {"method": "r²SCAN+rVV10", "program": "dft", "energy_above_hull_meV_per_atom": 92, "magnetic_order": "none"}, "notes_on_the_results": {"notes": ["Without the coupling, neither edge is a threefold level that lies clear of the other bands, so no split-off energy is given.", "The remaining notes are on the crystal's structure and ground state.", "The crystal's relaxation moved far from the starting structure.", "In r²SCAN+rVV10, a gap as narrow as this crystal's is often half the real one, or less."]}, "run_times": {"this_property": ["r²SCAN single point, 2 runs (10 atoms): 9 s (36 k-points) and 15 s (126 k-points) on 4 vCPUs (AMD EPYC).", "r²SCAN single point with band energies (10 atoms, 72 k-points, bands at 128 k-points): 13 s on 16 vCPUs (AMD EPYC).", "r²SCAN single point with band energies, 2 runs (10 atoms, 72 k-points): 13 s (bands at 8 k-points) and 20 s (bands at 41 k-points) on 4 vCPUs (AMD EPYC).", "r²SCAN+SOC single point with band energies (10 atoms, 60 k-points, with a search for the band edges over many further k-points): 11 s on 16 vCPUs (AMD EPYC).", "Together these used 10 vCPU-minutes."]}}